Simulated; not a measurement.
{"step": "MoO2I2* → MoO2I* + I*", "covered_by": "I*, 6 in the cell, or 5.4 a nm²", "face": "Mo(321)", "about": "Part of a network of reactions for the thermal atomic layer deposition of Mo on itself. The slab was cut from the crystal at rev-vdW-DF2's lattice (a = 3.149 Å), and is 8.2 Å thick, with its lowest 45% of atoms held. It has narrow (110) terraces, between close-packed steps. In rev-vdW-DF2's tests of this slab with Cl, CO and an adatom, a finer k-mesh than the energies' moved an energy of adsorption by up to 0.02 eV (0.9%), a wider cell (where the site was the same) by 0.010 eV (0.5%), and more held layers by 0.007 eV (0.4%), where the percentages are of those energies' mean size.", "method": "Plane-wave PAW DFT in our DFT code. rev-vdW-DF2 made the structures and vibrations, from starts that learned potentials proposed, and r²SCAN+rVV10, optB88-vdW and RPBE are single points on those structures. optB88-vdW is close kin to rev-vdW-DF2, so their agreement shows little. RPBE has no dispersion, so it binds large fragments too weakly, to the slab and to each other. A star marks what is adsorbed. Energies are electronic, with no zero-point energy unless they say so. PET-MAD ran with D3 dispersion. The slab is Mo66, with its lowest 30 atoms held, in a cell of 1.11 nm² by 25 Å, with a dipole correction. Its k-mesh is 2×2 shifted for structures and 3×3 for energies, which are extrapolated from a Gaussian smearing of 0.2 eV. Each energy had a search for lower electronic states. rev-vdW-DF2's also tested for a magnet, and the other methods have spin only where it found one. In a bond or a structure the slab's atoms are marked (s) and the layer's (l), and z is from the slab's highest atom under the layer alone. Atoms count as bonded within 1.22 times the sum of their covalent radii plus 0.1 Å, and hollows of different stacking aren't told apart. Wavenumbers are with the slab held still, so by the reduced mass the stretch of a bond to one of its atoms is too low, by up to about half where that atom is much the lighter. The layer is held still too, so the stretch of a heavy atom's bond to one of its light atoms can be several times too low. The layer's copies are spectators, and whatever the equation names is added to them. Every structure has that same count, which stay whole on the slab but are arranged anew, and its energy is taken against the layer alone, as its own search arranged it, which needn't be the lowest way. What is added can squeeze the spectators into the rest of a small cell, which can cost more than on a wide face at this coverage. Only a metal atom that is added, bare or in a complex, may bond to spectators, and not if one of its ligands is their like. Any other bond to one counts as another species, and so as another step. Whether such a layer would form, or last at a process's temperature, isn't tested here. Each reactant and product is at its lowest found, in a cell of its own with the whole layer. But MoO2I2* was sought by landing the free molecule, so a lower form may lie behind a barrier. A path may pass through such a form, and the values still count from the given one.", "the_layer_alone_in_rev-vdW-DF2": {"copies_by_their_bonds": {"I to 3 Mo": 3, "I to 2 Mo": 3}}, "search": "The learned potential PET-MAD began 18 scans and 40 guesses with the bonds half made, tried tops in 112 further arrangements of the spectators, and refined the lowest. DFT tried 3 of its lowest paths, and a lower one may exist. Moves between sites, of the spectators too, are taken to be faster than the step.", "known_errors": ["Against 15 barriers of small molecules on Ru, Rh, Ir and NiAl, derived from measurements (three are those of functionals that match molecular beams, one of them RPBE), the mean absolute error was 0.41 eV (46% of the mean size) in rev-vdW-DF2, 0.50 (55%) in r²SCAN+rVV10, 0.35 (39%) in optB88-vdW and 0.16 (18%) in RPBE. On average rev-vdW-DF2 put the 7 from the gas 0.56 eV (77%) too low, the 5 splittings on the surface 0.29 eV (31%) too low and the 3 recombinations 0.28 eV (22%) too high. In rev-vdW-DF2, 29 differences between them of over 0.2 eV (0.87 on average) were 58% off, and 86% had the right sign. So rev-vdW-DF2 missed our pass mark (0.2 eV and 25%, with differences under 50% off and 85% right in sign). RPBE met it. Trends between faces are barely tested. No measured case had a halogen, a precursor or a large ligand, or was on Mo or a silicide.", "In all 26 whole reactions that were checked against tabulated enthalpies (of metal halides, carbonyls and RuO₄), all four methods put the way from the gaseous precursor to the film too far uphill, by a mean 1.6 to 1.9 eV a molecule (47% to 57% of the mean size). Their spread doesn't show this error, and how it's shared among the steps is unknown.", "That check is of clean faces. Among spectators only two values were checked, water's binding among O on Ru and CO's barrier to burning among O on Rh (with 0.44 of a layer, against the measured 0.5), and the mean absolute error was 0.18 eV (20% of the mean size) in rev-vdW-DF2, 0.33 (37%) in r²SCAN+rVV10, 0.18 (21%) in optB88-vdW and 0.27 (30%) in RPBE. These are too few for a pass.", "A lower arrangement may exist. A fragment that is no step's reactant has seldom had such a start.", "Of 161 random states and tops on covered faces, a search twice as long from another seed found one lower by over 0.1 eV for 29 (18%), by 1.12 eV at most, and only a higher one for 25. It found one for 1 of the 2 that had none.", "In 14 random cases with no spin in the narrower cells, VASP's r²SCAN+rVV10 gave the saddles' heights over their two ends within 0.008 eV of this program's on average (1.0% of their mean size), and 0.04 eV at worst."], "outcome": "The top is a saddle that was converged on DFT's forces, with a negative curvature along its mode. DFT relaxations from its two sides gave the structures before and after it. Those could stop at 0.05 eV/Å, so either may be a shelf and no true minimum.", "top_above_the_reactants_eV": {"covered": {"rev-vdW-DF2": 1.44, "r²SCAN+rVV10": 1.56, "optB88-vdW": 1.41, "RPBE": 1.4, "range": "0.16 eV, 11% of their mean size (0.15 eV without RPBE)"}, "clean": {"rev-vdW-DF2": 0.19, "r²SCAN+rVV10": 0.18, "optB88-vdW": 0.2, "RPBE": 0.15}}, "top_above_the_free_molecule_eV": {"covered": {"rev-vdW-DF2": -2.66, "r²SCAN+rVV10": -3.06, "optB88-vdW": -2.39, "RPBE": 0.38, "range": "3.44 eV, 162% of their mean size (0.67 eV without RPBE)", "signs": "differ, but only by RPBE's"}, "clean": {"rev-vdW-DF2": -6.87, "r²SCAN+rVV10": -7.64, "optB88-vdW": -6.7, "RPBE": -4.66}}, "rise_of_the_top_from_the_clean_face_eV": {"rev-vdW-DF2": 4.21, "r²SCAN+rVV10": 4.58, "optB88-vdW": 4.31, "RPBE": 5.04, "range": "0.83 eV, 18% of their mean size (0.37 eV without RPBE)", "signs": "agree"}, "entrance": "PET-MAD pressed the molecule through the layer onto the slab and lifted it off in several ways, and DFT relaxed only the highest point of the lowest one or two, with the height of its centre held and springs that keep its bonds from stretching far, which can raise it. A point whose layer then moved by over 0.8 Å is passed over, so the easiest way in may be lower. It lay 4.1 Å from the slab, and at 0.33 eV against the free molecule in rev-vdW-DF2. It was still 1.5 Å above the layer there, so that energy probably comes from bending the molecule or rearranging the layer, which weren't told apart. It may be a real cost of getting ready to bind, or may be the search's. The layer moved by up to 0.4 Å in that relaxation, so a point further in may lie higher.", "rates": {"about": "By transition-state theory, at kT/h over the highest in free energy of the top and the two sides, with no tunnelling, diffusion or count of equivalent paths. Where two fragments meet, a constant is per site, and is to be multiplied by both coverages. The adsorbate's atoms vibrate harmonically on a rigid slab, with imaginary modes and those under 50 cm⁻¹ raised to that, which understates the entropy of what is loosely bound. They leave out the layer's own vibrations and the entropy of its arrangements. The products apart have no energy here, so no rise to them is counted.", "°C": [200, 300, 400], "forward": {"rev-vdW-DF2_zero_point_change_to_the_top_eV": -0.02, "rev-vdW-DF2_prefactor_over_the_top_at_300_°C_per_s": "4.3e+12", "log10_rate_constant_per_s": {"rev-vdW-DF2": [-2.5, 0.1, 2.0], "r²SCAN+rVV10": [-3.9, -1.0, 1.1], "optB88-vdW": [-2.3, 0.4, 2.2], "RPBE": [-2.2, 0.4, 2.3], "range": [1.7, 1.4, 1.2], "range_without_RPBE": [1.6, 1.4, 1.1]}}, "from_the_gas": {"about": "Of an ideal gas that is trapped at every collision, and then either leaves or takes this step, on 15 sites a nm². It assumes a free way to where the path begins, which may be a ready hole in the layer, so the real chance may be orders of magnitude lower.", "collisions_per_site_and_s_at_10_Pa": [4100.0, 3800.0, 3500.0], "log10_chance_per_collision_if_the_way_in_is_free": {"rev-vdW-DF2": [0.0, 0.0, 0.0], "r²SCAN+rVV10": [0.0, 0.0, 0.0], "optB88-vdW": [0.0, 0.0, 0.0], "RPBE": [-11.3, -10.4, -9.8], "range": [11.3, 10.4, 9.8], "range_without_RPBE": [0.0, 0.0, 0.0]}}}, "in_rev-vdW-DF2": {"apart": {"MoO2I2*": "Mo to 6 Mo; I to 1 Mo; I to 3 Mo; O to 3 Mo; O to 2 Mo", "I*": "I to 3 Mo"}, "along_the_path": {"before": {"eV_against_the_top_on_the_structures_mesh": -1.31, "parting_Mo1–I2_Å": 2.89, "bonded": "Mo to 6 Mo; I to 2 Mo; I to 1 Mo; O to 3 Mo (×2)"}, "top": {"eV_against_the_top_on_the_structures_mesh": 0.0, "parting_Mo1–I2_Å": 3.86, "bonded": "Mo to 6 Mo; I to 2 Mo; I to 1 Mo; O to 3 Mo (×2)"}, "after": {"eV_against_the_top_on_the_structures_mesh": -0.34, "parting_Mo1–I2_Å": 4.15, "bonded": "Mo to 6 Mo; I to 2 Mo; O to 3 Mo (×2)"}}, "at_the_top": {"bonds_to_the_slab_Å": {"Mo1–Mo(s)": [2.47, 2.63, 2.72, 2.88, 3.02, 3.1], "I2–Mo(s)": [2.73, 2.93], "I3–Mo(s)": [3.17], "O4–Mo(s)": [2.07, 2.09, 2.23], "O5–Mo(s)": [2.06, 2.15, 2.17]}, "own_bonds_Å": {"Mo1–I3": 2.68, "Mo1–O4": 2.15, "Mo1–O5": 2.08}, "bader_charge_e": -2.19, "bader_charges_e": {"Mo1": 0.75, "I2": -0.38, "I3": -0.38, "O4": -1.08, "O5": -1.11}, "work_function_eV": {"the_layer_alone": 4.39, "with_it": 4.66}, "wavenumbers_cm-1": "43 53 62 77 97 127 146 177 235 302 335 361 410 486 510", "to_the_nearest_spectators_Å": ["O4–I(l) 3.13", "I3–I(l) 3.67", "I3–I(l) 3.69"], "structure_Å": "Mo1 0.00 0.00 0.62; I2 -0.54 -3.31 2.52; I3 -1.63 0.68 2.63; O4 1.10 1.84 0.75; O5 1.86 -0.84 0.22; Mo(s) -1.03 0.28 -1.61; Mo(s) 0.93 -1.70 -1.52; Mo(s) 1.98 0.90 -0.88; Mo(s) -0.08 2.70 -0.75; Mo(s) -3.00 -0.54 0.04; Mo(s) -1.12 -2.40 0.01; Mo(s) 0.69 -4.30 0.05; Mo(s) 2.70 3.24 0.06; Mo(s) 3.83 -1.09 -0.67; I(l) 3.45 2.64 2.65; I(l) -4.96 -0.71 2.02; I(l) -3.54 3.40 1.03"}}, "doubts": ["Some of these results are doubtful; see the notes after them."], "notes_on_the_results": {"doubts": ["On PET-MAD 84 of 112 starts of MoO2I2* on the clean face broke up, so it may split as it lands. Its state is only the lowest that stayed whole.", "On a rigid slab the saddle has no imaginary mode, so its lowest one is left out of the rates."]}, "run_times": ["a search for a fragment's layers with the learned potential PET-MAD (78 atoms): 1,413 s on 16 vCPUs (AMD EPYC).", "anneals by molecular dynamics, and relaxations with a learned potential, and not DFT (72 atoms): 88 s on one shared H100.", "relaxations with a learned potential, and not DFT (72 atoms): 1 s on one shared H100.", "rev-vdW-DF2 relaxation of a slab in our DFT code, 5 runs (72 atoms): 96 to 113 s each on 16 vCPUs (AMD EPYC).", "rev-vdW-DF2 single point on a slab in our DFT code, with a search for lower electronic states, 3 runs (72 to 77 atoms): 29 to 585 s each on 16 vCPUs (AMD EPYC, Intel Xeon).", "a search for a fragment's poses with the learned potential PET-MAD (71 atoms): 1,011 s on 16 vCPUs (AMD EPYC).", "a search for a step's saddles with the learned potential PET-MAD, 2 runs (71 to 77 atoms): 513 to 1,064 s each on 16 vCPUs (AMD EPYC).", "a search for a fragment's poses among spectators with the learned potential PET-MAD (77 atoms): 457 s on 16 vCPUs (AMD EPYC).", "rev-vdW-DF2 search for a saddle and its ends in our DFT code, with the learned potential PET-MAD choosing the steps (77 atoms): 7,385 s on 16 vCPUs (Intel Xeon).", "r²SCAN+rVV10 single point on a slab in our DFT code, with a search for lower electronic states, 2 runs (72 to 77 atoms): 238 to 309 s each on 16 vCPUs (AMD EPYC, Intel Xeon).", "optB88-vdW single point on a slab in our DFT code, with a search for lower electronic states, 2 runs (72 to 77 atoms): 54 to 90 s each on 16 vCPUs (AMD EPYC).", "RPBE single point on a slab in our DFT code, with a search for lower electronic states, 2 runs (72 to 77 atoms): 70 to 120 s each on 16 vCPUs (AMD EPYC, Intel Xeon).", "rev-vdW-DF2 force constants of an adsorbate by finite differences in our DFT code (77 atoms): 640 s on 16 vCPUs (Intel Xeon)."]}